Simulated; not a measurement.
{"formula": "Pd3Ag6Au2", "space_group": "P-1", "property": "Mössbauer parameters", "of": {"nucleus": "197Au"}, "method": {"name": "r²SCAN", "program": "dft", "known_error": "Those of linear gold(I) were 11 to 38% too small, and those of square-planar gold(III) up to 1.9 mm/s off, most of all where the measured one is near zero."}, "notes": ["Spin–orbit coupling is left out, which can move the gradients at and beside Au. In our tests it moved some heavy elements' by next to nothing, and Bi's in Bi₂Se₃ by over half."], "values": {"sites": {"Au": {"isomer_shift_mm_per_s": null, "quadrupole_splitting_mm_per_s": -0.33, "Vzz_1e21_V_per_m2": -2.84, "asymmetry": 0.72, "Vzz_axis": "at 36° to its shortest bond (to Pd)"}}}, "structure": {"cell": {"a": 4.959, "b": 6.383, "c": 6.436, "alpha": 107.71, "beta": 105.08, "gamma": 97.49}, "sites": [["Pd", "1a", 0, 0, 0], ["Pd", "2i", 0.0901, 0.8184, 0.3619], ["Ag", "2i", 0.1812, 0.6372, 0.7262], ["Ag", "2i", 0.3613, 0.2677, 0.4542], ["Ag", "2i", 0.4507, 0.0896, 0.8152], ["Au", "2i", 0.2688, 0.4503, 0.0909]], "relaxed_in": "r²SCAN", "starting_structure": "a calculated one from the Alexandria database"}, "ground_state": {"method": "r²SCAN", "program": "dft", "energy_above_hull_meV_per_atom": 11, "magnetic_order": "none"}, "notes_on_the_results": {"notes": ["The parameters are for atoms at rest. Velocities are for the γ ray of 77.3 keV. The splitting has the sign of eQVzz, for the ground level's tabulated quadrupole moment Q of +547 mb (Stone, IAEA, INDC(NDS)-0833, 2021).", "At Au the isomer shift comes out as +0.95 mm/s.", "At Au, a coarser mesh of k-points changes the quadrupole splitting by 0.03 mm/s.", "By Löwdin's projections in the DFT code, Au's d orbitals hold 9.78 electrons, and dxy + dx²−y² − (dxz + dyz)/2 − dz² is +0.01, with z along the axis of Vzz. These counts move charge from anions to cations, so they compare only between sites with like neighbours, and to about 0.03 electron. A positive imbalance makes Vzz more positive, but uneven p orbitals, which aren't counted, often outweigh it.", "The isomer shift is against a source in Pt, from the density at the nucleus by a straight line that is fitted to the measured shifts of 12 sites. It misses those by nearly a fifth of their range, so the shift isn't given as a value."]}, "run_times": {"this_property": ["r²SCAN single point with electric field gradients (11 atoms, 1,134 k-points): 49 s on 16 vCPUs (Intel Xeon).", "r²SCAN single point with electric field gradients on a coarser k-mesh as a check (11 atoms, 490 k-points): 42 s on 16 vCPUs (Intel Xeon).", "r²SCAN single point (11 atoms, 490 k-points): 42 s on 16 vCPUs (AMD EPYC).", "Together these used 35 vCPU-minutes."]}}